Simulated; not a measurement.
{"formula": "Ti2GaAl6", "space_group": "C2/m", "property": "optical response and colour of a metal", "method": {"name": "r²SCAN", "program": "dft", "known_error": "In our tests on 21 metals, its reflectance near 633 nm missed the measured one by 4 percentage points in the median, but by 19 to 28 in copper, TiN and AuAl₂, and in an earlier test by 38 in VN."}, "notes": ["The spectrum is that of independent particles, without local fields or spin–orbit coupling. The free electrons' damping isn't calculated, but taken as 0.1 eV. The transitions between bands are smeared by 0.1 eV, and their lifetimes, which would smooth peaks and dips, are left out.", "A reflectance is a flat surface's at normal incidence, and the colour is that of its mirror reflection in daylight. They and ε are means over polarisations. The film is free-standing and has that mean ε, and the sunlight is AM1.5G. The sphere is far smaller than the wavelength, and a value for a range is a mean over photon energy.", "The lowest plasmon is taken as the first energy at which ε₁ rises through zero with an ε₂ under 2, or under 5 if that zero is sharp. The strongest peak of energy loss can lie far higher. Over 8 eV ε₁ often grazes zero, so the plasmon can be many eV wide, and another zero could have counted. Its energy hasn't been tested against measurement."], "structure": {"cell": {"a": 12.631, "b": 3.871, "c": 6.226, "beta": 110.47}, "sites": [["Ti", "4i", 0.4459, 0, 0.6863], ["Ga", "2a", 0, 0, 0], ["Al", "4i", 0.104, 0, 0.6564], ["Al", "4i", 0.2223, 0, 0.3491], ["Al", "4i", 0.3303, 0, 0.9976]], "relaxed_in": "r²SCAN", "starting_structure": "a calculated one from the Alexandria database"}, "values": {"unscreened_plasma_energy_of_free_electrons_eV": 3.76, "least_unscreened_plasma_energy_over_polarisations_eV": 2.7, "polarisation_of_plasmon_and_onset": "in the direction in which the crystal conducts best", "lowest_plasmon_eV": 16.47, "interband_onset_eV": null, "reflectance_percent": {"450 nm": 59, "550 nm": 60, "633 nm": 61, "650 nm": 61}, "permittivity_at_633_nm": {"ε1": 0.67, "ε2": 33}, "interband_ε2": {"0.5 eV": 52, "0.75 eV": 49, "1 eV": 50, "1.25 eV": 46, "1.5 eV": 36, "2 eV": 32, "3 eV": 21, "5 eV": 13}, "colour_CIELAB": {"L*": 82, "a*": 0, "b*": 1, "C*": 1}, "sunlight_absorbed_by_an_opaque_piece_percent": 38, "daylight_through_a_10_nm_film_percent": 15, "width_of_hyperbolic_range_eV": 0.0, "absorption_of_a_small_sphere_in_water_um2_per_um3": {"400 to 700 nm": 10, "700 to 1350 nm": 3.4}, "mean_interband_ε2_from_800_to_2500_nm": 46}, "ground_state": {"method": "r²SCAN", "program": "dft", "energy_above_hull_meV_per_atom": 94, "magnetic_order": "none"}, "notes_on_the_results": {"notes": ["The free electrons' plasma energy is 3.76 eV (4.7 at 31° from a, 3.6 along b and 2.7 at 51° from c). The plasmon is given for light polarised in the direction in which the crystal conducts best. That polarisation's ε₁ first rises through zero at 0.89 eV, but with an ε₂ of 49 that is too damped to count as a plasmon. The lowest zero that is sharp, or has little loss, is the plasmon at 16.47 eV.", "For light polarised in the direction in which the crystal conducts best, the ε₂ of the transitions between bands is already over 1 at 0.3 eV, the lowest energy that is looked at, so no onset is given. A clear window, in which it stays under 1 just above the plasmon, is looked for only where the plasmon lies under 5 eV.", "At 633 nm, by axis, ε is −6.2 + 34i at 32° from c, 3.7 + 33i at 52° from a and 4.5 + 31i along b. Depending on the polarisation, the reflectance runs from 58 to 64%, a contrast of 5 points by the unrounded values.", "The absorption of a small sphere of it in water has no strong, clear peak between 0.5 and 5 eV, but rises to 33 μm² per μm³ by 5 eV. The sphere's plasmon needs ε₁ near −3.5 and a small ε₂.", "From 1.21 eV to 2.61 eV, ε₁ is negative for one polarisation and positive for another, and that is the widest of several such stretches. But to count as hyperbolic it has to be larger in size than ε₂ in both, and no such range is 0.05 eV wide. Within that stretch it comes nearest at 1.44 eV, where ε is −10 + 41i at 30° from a and 9.0 + 32i along b."]}, "run_times": {"this_property": ["r²SCAN single point with independent-particle optics (9 atoms, 432 k-points, 83 bands, k·p interpolation between the k-points): 1.7 min on 4 vCPUs (AMD EPYC)."]}}